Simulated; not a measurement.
{"formula": "EuIrGe3", "space_group": "I4mm", "property": "the elastic constants, and the bulk, shear and Young's moduli", "method": {"name": "small strains, starting from the crystal as relaxed in r²SCAN+rVV10", "program": "our DFT code", "run_in": "r²SCAN+rVV10", "as_run": ["Our DFT code strained the relaxed crystal, in r²SCAN+rVV10."], "in_general": "The cell is strained slightly along each independent direction, its atoms are relaxed, and the elastic constants are read from the stresses, in the ground state's own method and magnetic order. The moduli are Hill's means for a dense polycrystal at 0 K. They say how a perfect crystal gives at first, and nothing of when it yields or breaks. Our DFT code, VASP or ABINIT gives the forces and stresses, and our own scripts fit the constants to them. Outside our DFT code they also relax the atoms, and they correct VASP's stress for its cutoff."}, "notes": ["Our DFT code strained the relaxed crystal, in r²SCAN+rVV10."], "values": {"bulk_modulus_in_GPa": 107, "shear_modulus_in_GPa": 50, "Young's_modulus_in_GPa": 129}, "structure": {"cell": {"a": 4.406, "c": 10.018}, "sites": [["Eu", "2a", 0, 0, 0], ["Ir", "2a", 0, 0, 0.3464], ["Ge", "2a", 0, 0, 0.5837], ["Ge", "4b", 0, 0.5, 0.2414]], "relaxed_in": "r²SCAN+rVV10", "starting_structure": "a calculated one from the Materials Project"}, "notes_on_the_results": {"notes": ["Elastic constants in GPa (atoms relaxed under strains of about 2%, x along a and y in the plane of a and b, averaged over magnetic domains): C₁₁ = 183, C₁₂ = 54.2, C₁₃ = 76.4, C₃₃ = 181, C₄₄ = 45.2, C₆₆ = 47.1.", "A polycrystal, by Hill's mean: bulk modulus 107 GPa, shear modulus 49.7 GPa, Young's modulus 129 GPa, Poisson's ratio 0.30."]}, "run_times": {"this_calculation": ["Our DFT code, r²SCAN+rVV10 relaxation in a fixed cell for the elastic constants, 9 runs (10 atoms, 11×11×11 k-mesh, spin-polarised): from 3.4 min (3 steps) to 11 min (5 steps) on 16 vCPUs, summing to 73 min."]}}